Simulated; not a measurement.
{"formula": "Gd5Lu3O12", "space_group": "I2_12_12_1", "property": "vacancy", "of": {"defect": "Lu vacancy", "site": ["Lu", "4a", 0.5344, 0, 0.25], "charge": 0}, "method": {"name": "r²SCAN supercell, relaxed in a fixed cell", "program": "dft", "known_error": "In 25 pure metals the vacancy's energy was 0.3 eV from the measured one on average and up to 1.1 eV off, and five vacancies other than O's in compounds with a gap were 0.2 to 1.1 eV too low; no alloy or metallic compound was checked, and of magnetic compounds only two oxides, whose O vacancies were 0.3 and 0.9 eV too high."}, "notes": ["It is in a ferrimagnetic supercell of 80 atoms that repeats every 10.6 Å.", "In the compound the chemical potential of Lu is at most its element's, and wherever it is lower, the vacancy costs less by as much.", "Only the neutral defect was calculated, though in a crystal with a gap a charged one may cost less.", "An element's sites are numbered in the order in which the structure lists them.", "The remaining notes are on the crystal's structure and ground state.", "The gap in r²SCAN is typically 20 to 30% too narrow, by our tests.", "r²SCAN can choose the wrong magnetic order, or give one to a crystal that really has none."], "caution": "Some of these results are doubtful; see the notes after them.", "values": {"formation_energy_with_its_atom_put_in_its_element_eV": 13.67, "the_same_with_no_atom_moved_eV": 15.44, "element_as": "hcp Lu (space group P6_3/mmc, ferromagnetic in r²SCAN, unlike the real metal; the moments lower that metal by about 25 meV per Lu atom)", "change_of_net_moment_muB": -1.0}, "structure": {"cell": {"a": 10.626, "b": 10.629, "c": 10.655}, "sites": [["Gd", "4a", 0.0332, 0, 0.25], ["Gd", "4b", 0.25, 0.4687, 0], ["Gd", "4b", 0.25, 0.9666, 0], ["Gd", "4c", 0, 0.25, 0.0314], ["Gd", "4c", 0, 0.25, 0.5353], ["Lu", "4a", 0.5344, 0, 0.25], ["Lu", "8d", 0.2475, 0.2498, 0.7514], ["O", "8d", 0.1081, 0.3505, 0.876], ["O", "8d", 0.1137, 0.1558, 0.3782], ["O", "8d", 0.1181, 0.1088, 0.6575], ["O", "8d", 0.1226, 0.3877, 0.1541], ["O", "8d", 0.1534, 0.379, 0.6152], ["O", "8d", 0.155, 0.1223, 0.1116]], "relaxed_in": "r²SCAN", "starting_structure": "a guess, made by putting other elements into another crystal's structure, and relaxing or resizing it with learned potentials"}, "ground_state": {"method": "r²SCAN", "program": "dft", "energy_above_hull_meV_per_atom": 9, "magnetic_order": "ferrimagnetic", "kind_of_order_is_decided_in_this_method": false}, "notes_on_the_results": {"notes": ["Of the sites that DFT relaxed, the cheapest is Lu1.", "Relaxing moves the nearest atoms: 6 O by between 0.19 Å inwards and 0.37 Å outwards. That counts only the distance from the site, and the whole move is up to 0.90 Å. The distances that shorten by 0.4 Å or more, to under 3.6 Å, are 1 O–O from 3.04 to 1.34 Å, 2 Gd–O from 4.00 to 3.44 Å, 2 Gd–O from 4.19 to 3.51 Å, 2 Lu–O from 4.17 to 3.48 Å and 4 O–O from 3.46 to 3.04 Å.", "The crystal's gap in r²SCAN is 3.78 eV, and the vacancy leaves 1.0 empty states in it, about 1.1 eV above the valence band. Its filled levels lie up to about 0.2 eV above the valence band.", "Many real oxides, nitrides and halides trap a hole on one or two anions beside a cation's vacancy, and a functional without exact exchange tends to spread it. So such a vacancy's empty levels may lie much deeper in the gap, and nothing here shows that it is a shallow acceptor.", "A learned potential (PET-OMat) gave DFT its first guesses, and found no other low minimum by pushing the atoms around this vacancy. 15 further starting structures for DFT had a new bond between two of the vacancy's anions, or one anion moved into the empty site. One of the first kind gave the lowest form. Also relaxed: Lu2 from a starting structure with bonded anions, 0.29 eV higher (its largest move is O's 1.36 Å and its shortest new contact is O–O at 1.35 Å); Lu2 from a starting structure with bonded anions, 0.43 eV higher (its largest move is O's 1.42 Å and its shortest new contact is O–O at 1.34 Å); Lu2 from its first guess, 0.43 eV higher (its largest move is O's 0.48 Å); Lu2 from a starting structure with bonded anions, 0.46 eV higher; Lu2 from a starting structure with bonded anions, 0.53 eV higher; Lu1 from its first guess, 0.71 eV higher; Lu1 from a starting structure with bonded anions, 0.83 eV higher; Lu1 from a starting structure with bonded anions, 0.99 eV higher; Lu1 from a starting structure with an anion in the empty site, 2.21 eV higher; Lu2 from a starting structure with an anion in the empty site, 2.25 eV higher; Lu2 from a starting structure with an anion in the empty site, 2.29 eV higher; Lu1 from a starting structure with an anion in the empty site, 2.52 eV higher; and 1 more.", "The remaining notes are on the crystal's structure and ground state.", "The magnetic order is undecided, since the lowest states are too close to rank with confidence."]}, "run_times": {"this_property": ["The learned potential PET-OMat, relaxations of a supercell with a vacancy (79 atoms, 2 defect positions): 76 s on 16 vCPUs (Intel Xeon).", "r²SCAN relaxation in a fixed cell, 20 runs (4 k-points, spin-polarised): from 73 s (80 atoms, 5 steps) to 9.0 min (79 atoms, 20 steps) on 16 vCPUs, summing to 78 min.", "r²SCAN single point, 10 runs (spin-polarised): from 51 s (79 atoms, 4 k-points) to 4.7 min (79 atoms, 3×3×3 k-mesh) on 16 vCPUs (Intel Xeon), summing to 17 min.", "r²SCAN single point (40 atoms, 2×2×2 k-mesh, spin-polarised): 45 s on 4 vCPUs (Intel Xeon).", "Together these used 26 vCPU-hours.", "Its runs, timed or not, include those on the perfect crystal, but not any shared ones behind its element's energy."]}}